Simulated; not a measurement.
{"formula": "Sc3C2Sb", "space_group": "P6_3/mmc", "property": "electric field gradients and quadrupole couplings", "method": {"name": "r²SCAN", "program": "dft", "known_error": "In our tests on 74 crystals, none a known magnet or with a U, 83 quadrupole couplings lay typically 10% from the measured ones, but small ones can be far off, and in four salts with nearly degenerate d orbitals Fe's Mössbauer splittings were mostly 1.6 to 3 times too large."}, "notes": ["The gradients are for atoms at rest. Vzz is the tensor's principal value of largest size. A coupling is the size of eQVzz/h, for the isotope's tabulated quadrupole moment Q (Stone, IAEA, INDC(NDS)-0833, 2021). A site's number counts its element's sites in the structure's order.", "Spin–orbit coupling is left out, which can move the gradients at and beside Sb. In our tests it moved some heavy elements' by next to nothing, and Bi's in Bi₂Se₃ by over half.", "The gradients are those of the magnetic state, whose order, uneven filling of the orbitals or slight distortion can give a site a gradient or an asymmetry that the structure's symmetry forbids. Where it makes a site's atoms differ, the largest is given. An NQR line leaves out the hyperfine field of that order, which would split it."], "caution": "Some of these results are doubtful; see the notes after them.", "structure": {"cell": {"a": 3.362, "c": 20.321}, "sites": [["Sc", "2a", 0, 0, 0], ["Sc", "4f", "1/3", "2/3", 0.1235], ["C", "4f", "1/3", "2/3", 0.5708], ["Sb", "2b", 0, 0, 0.25]], "relaxed_in": "r²SCAN", "starting_structure": "a calculated one from the Open Quantum Materials Database"}, "values": {"sites": {"Sc1": {"Vzz_1e21_V_per_m2": -1.33, "asymmetry": 0.0, "isotope": "45Sc", "quadrupole_coupling_size_MHz": 7.06, "highest_NQR_line_MHz": 1.51}, "Sc2": {"Vzz_1e21_V_per_m2": 3.3, "asymmetry": 0.0, "isotope": "45Sc", "quadrupole_coupling_size_MHz": 17.6, "highest_NQR_line_MHz": 3.76}, "C": {"Vzz_1e21_V_per_m2": 0.3, "asymmetry": 0.0}, "Sb": {"Vzz_1e21_V_per_m2": -47.6, "asymmetry": 0.0, "Vzz_axis": "along c", "isotope": "121Sb", "quadrupole_coupling_size_MHz": 625, "highest_NQR_line_MHz": 188}}}, "ground_state": {"method": "r²SCAN", "program": "dft", "energy_above_hull_meV_per_atom": 64, "magnetic_order": "ferromagnetic", "kind_of_order_is_decided_in_this_method": false}, "notes_on_the_results": {"notes": ["By Löwdin's projections, Sb's p orbital along the axis of Vzz holds 1.52 electrons, and the two across it 1.03 each on average. These counts move charge from anions to cations, so they compare only between sites with like neighbours, and to about 0.03 electron. In our tests such counts followed large changes of a gradient, but not always those of about 10%.", "At Sc1, Sc2 and C, a coarser mesh of k-points may change the gradient by up to a quarter, or by 0.04 × 10²¹ V/m² where it is small.", "The remaining notes are on the crystal's structure and ground state.", "The magnetic order is undecided, since no order with opposed spins was tried. DFT often gives a metal weak moments that the real one lacks, so this one's may not be real."]}, "run_times": {"this_property": ["r²SCAN single point with electric field gradients, 2 runs (12 atoms, spin-polarised): 21 s (675 k-points) and 40 s (1,444 k-points) on 16 vCPUs (AMD EPYC).", "r²SCAN single point (12 atoms, 675 k-points, spin-polarised): 26 s on 16 vCPUs (AMD EPYC).", "Together these used 23 vCPU-minutes."]}}